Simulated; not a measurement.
{"formula": "RbCu2ZrCl8", "space_group": "P-1", "property": "magnetic ground state among collinear orders", "method": {"name": "r²SCAN+rVV10", "program": "dft", "known_error": "On insulators without a U in our tests, it told rightly whether a magnet has a net moment or is an antiferromagnet in 124 of 135, missed measured ordered moments by 0.4 μB on average, and gave an order to 9 of 22 that really have none. Its competing phases and elements may have used any of our builds. Put on one zero, their energies agreed within 0.13 meV per atom in nine of ten, but about one magnetic run in fifty ended in another state."}, "notes": ["The moments are spins alone, and a site's is that within a sphere whose radius is about 0.4 of its atom's shortest bond.", "A label such as Cl4 counts that element's sites, in the structure's order.", "r²SCAN binds monovalent Cu in halides too weakly against divalent Cu and the metal, by 0.3 to 0.5 eV for each Cu atom in our tests against measurement. So it makes the real CuCl, CuBr and CuI unstable, and halides with less Cu too stable.", "Without a U, the gap in r²SCAN+rVV10 of a compound with moments on an open d shell can be several times too narrow."], "caution": "Some of these results are doubtful; see the notes after them.", "values": {"magnetic_order": "antiferromagnetic", "kind_of_order_is_decided_in_this_method": true, "net_moment_μB_per_formula_unit": 0.0, "site_moments_μB": {"Cu": [0.34, -0.34], "Cl4": [0.08, -0.08]}, "list_of_orders": [{"order": "the ground state's order (spins opposed in none of the Cu–Cu pairs at 3.00 Å, none at 5.34 Å, all at 6.10 Å and all at 6.58 Å)", "energy_meV_per_magnetic_atom": -7.2}, {"order": "spins opposed in none of the Cu–Cu pairs at 3.00 Å, none at 5.34 Å, none at 6.10 Å and all at 6.58 Å", "energy_meV_per_magnetic_atom": -7.2}, {"order": "spins opposed in none of the Cu–Cu pairs at 3.00 Å, all at 5.34 Å, all at 6.10 Å and all at 6.58 Å", "energy_meV_per_magnetic_atom": -7.1}, {"order": "spins opposed in none of the Cu–Cu pairs at 3.00 Å, all at 5.34 Å, none at 6.10 Å and all at 6.58 Å", "energy_meV_per_magnetic_atom": -7.0}, {"order": "parallel spins", "energy_meV_per_magnetic_atom": 0}, {"order": "spins opposed in all of the Cu–Cu pairs at 3.00 Å, all at 5.34 Å, none at 6.10 Å and none at 6.58 Å", "energy_meV_per_magnetic_atom": 57}]}, "structure": {"cell": {"a": 6.096, "b": 6.575, "c": 8.311, "alpha": 75.34, "beta": 79.97, "gamma": 85.4}, "sites": [["Rb", "1a", 0, 0, 0], ["Cu", "2i", 0.4835, 0.5236, 0.8179], ["Zr", "1g", 0, 0.5, 0.5], ["Cl", "2i", 0.0921, 0.5245, 0.778], ["Cl", "2i", 0.1673, 0.8345, 0.3627], ["Cl", "2i", 0.3626, 0.3045, 0.4422], ["Cl", "2i", 0.484, 0.2396, 0.0287]], "relaxed_in": "r²SCAN+rVV10", "starting_structure": "a calculated one from the Alexandria database"}, "ground_state": {"method": "r²SCAN+rVV10", "program": "dft", "energy_above_hull_meV_per_atom": 40}, "notes_on_the_results": {"notes": ["By their coarse meshes of k-points, the list's energies can be several meV off.", "Spins are parallel out to 5.34 Å, and opposed in all of the Cu–Cu pairs at 6.10 Å and in all at 6.13 Å. The spins form alternating (110) layers, 4.4 Å apart.", "This is the lowest state found from 22 collinear starts. The list's distances and energies, per Cu, are from rougher runs with fewer k-points, on the structure relaxed from parallel spins. With the full k-points, and relaxed only where that promised a gain, this state lies 7.3 meV per Cu below parallel spins. Relaxing this order promised next to no gain, so its structure is the one to which the parallel start relaxed. The list leaves out further states, from −0.1 up. In the list, the state at +57 is a metal."]}}